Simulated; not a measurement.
{"formula": "CaSn4", "space_group": "Cmcm", "property": "Bader charges", "method": {"name": "r²SCAN, with Bader's analysis of the density", "program": "our DFT code", "known_error": "In our tests on over 100 crystals, our DFT code's and VASP's mean charges of an element differed by 0.01 e in the median, and by about 0.3 e at most, in perchlorates, where our DFT code's match a calculation with all the electrons."}, "notes": ["Sites are numbered by element in the order of the structure's list, and are given only where an element's atoms differ by 0.05 e or more.", "A Bader charge is not an oxidation state: in a salt it's usually smaller, and in an alloy it also counts how the atoms share the space.", "Our own script averages the atoms' charges, and gives any maximum of the density on a bond between two like atoms of a non-metal or metalloid to those atoms.", "Electrons between the atoms, as in an electride, count as an atom's unless the density has a maximum there.", "The values leave out spin–orbit coupling.", "The remaining notes are on the crystal's structure and ground state.", "r²SCAN puts grey tin, the reference for Sn, about 0.1 eV per atom too far below white tin, the metal (against the real difference in Mehl et al., arXiv:2010.07168). So a metal's formation energy can be about 0.1 eV too high for each Sn atom, as our fit to measured intermetallics also finds, with a wide scatter. That changes its energy above the hull only where elemental Sn is a competing phase."], "structure": {"cell": {"a": 4.586, "b": 17.36, "c": 6.911}, "sites": [["Ca", "4c", 0, 0.3873, 0.25], ["Sn", "4a", 0, 0, 0], ["Sn", "4c", 0, 0.5874, 0.25], ["Sn", "8f", 0, 0.1952, 0.0391]], "relaxed_in": "r²SCAN", "starting_structure": "a calculated one from the Alexandria database"}, "values": {"mean_charges_e": {"Ca": 1.37, "Sn": -0.34}, "charges_of_unlike_sites_e": {"Sn1": -0.38, "Sn2": -0.28, "Sn3": -0.36}, "mean_basin_volumes_Å3": {"Ca": 15.2, "Sn": 30.6}}, "ground_state": {"method": "r²SCAN", "program": "our DFT code", "energy_above_hull_meV_per_atom": 78, "magnetic_order": "none"}, "run_times": {"this_property": ["Our DFT code, r²SCAN single point with Bader charges (10 atoms, 360 k-points): 37 s on 4 vCPUs (AMD EPYC)."]}}